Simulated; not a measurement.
{"title": "H₂O(g) → OH* + H*, at an adatom and the nearest rest atom (bare In and bare In) on InN(0001)-2×2 with In adatoms", "sort": "dissociative adsorption", "process": "epitaxy on InN from the vapour, or its doping, pretreatment or contamination", "equation": "H₂O(g) → OH* + H*", "surface": "InN(0001)-2×2 with In adatoms: the face that ends in In, with one adatom over a second-layer atom (the T4 site) and one rest atom in each 2×2 unit. It is clean. The site is an adatom and the nearest rest atom (In and In), which are bare. In the equation, * marks a group on the surface.", "molecules": ["water"], "series": [{"series": "dissociative adsorption, as the crystal changes (reaction: H₂O(g) → OH* + H*; face: (0001)-2×2 with metal adatoms; cover of the other sites: none; site: an adatom and the nearest rest atom)", "what_changes": "the crystal", "here": "InN, at an adatom and the nearest rest atom (bare In and bare In)"}, {"series": "dissociative adsorption, as the reaction changes (crystal: InN; face: (0001)-2×2 with metal adatoms; cover of the other sites: none; at an adatom and the nearest rest atom (bare In and bare In))", "what_changes": "the reaction", "here": "H₂O(g) → OH* + H*"}, {"series": "dissociative adsorption, as the face changes (reaction: H₂O(g) → OH* + H*; crystal: InN; cover of the other sites: none)", "what_changes": "the face", "here": "(0001)-2×2 with metal adatoms, at an adatom and the nearest rest atom (bare In and bare In)"}], "method": {"slab": "The slab has 8 atomic layers, and was built at the bulk's r²SCAN+rVV10 lattice constants. Its lowest two layers are held, as is the underside's ending of H on three dangling bonds in four and BF₃ on the fourth. The top's reconstruction and cover were chosen, and weren't tested against others. For this record DFT relaxed all but the 45 held atoms of the slab's 120 (In₅₁B₃N₄₈H₉F₉), in a periodic cell of 12.25 by 12.25 Å at 120° (1.30 nm²) that is 30 Å high.", "dft": "Plane-wave PAW DFT in our DFT code, with a cutoff of 570 eV (around which the plane waves fade out), a 2×2 mesh of k-points shifted from Γ by 0.5 and 0.5 of a step, Gaussian smearing of 0.02 eV and a dipole correction. Each gas is one molecule in a box, at the same cutoff. Structures were converged on r²SCAN+rVV10's own forces, to 0.03 eV/Å unless a doubt says otherwise, by our optimiser, in which a learned potential only chooses the next point. Each energy is then a single point with a search for lower electronic states, magnetic ones included. The values in HSE06-D3(BJ), rev-vdW-DF2 and RPBE are such single points on r²SCAN+rVV10's structures, and not those methods' own minima or saddles. RPBE has no dispersion term, so can put a state that dispersion binds, as it does a large adsorbed molecule, far too high.", "search": "Paths were searched with the potential PET-MAD (PET-MAD-S 1.6, learned from r²SCAN without spin), with D3(BJ) added. From 2 choices of reacting atoms it relaxed 98 poses with the bonds half made, tried to climb from 4 of them to saddles, and drove the bonds from 10 other starts, and found 13 paths, repeats included. The choices were of these sorts: OH goes to the In adatom and H to the In rest atom; OH goes to the In rest atom and H to the In adatom. 3 of the lowest paths were then tried in DFT. The record gives one that runs downhill from the gas if there is one, and otherwise the lowest, preferring those without side reactions. Each saddle has a negative curvature in DFT, and was followed down on both sides. A lower path, or another reaction altogether, may exist. Any barrier between the gas and the path's start wasn't searched for in DFT.", "zero_point_terms": "They are harmonic, from the vibrations of 11 atoms at and around the reacting bonds, with all the others held. Each is for r²SCAN+rVV10's own states, and needn't suit a method whose value is between others.", "warnings": "The optimiser's points go through the program's interface for dynamics, which can warn of a trajectory's energy whenever the search jumps to an unrelated structure. A real change of electronic state at a given structure shows against its single point, and is then listed as a doubt."}, "known_errors": ["This sort of step missed our check against measurements. Against 3 measured activation energies of hydrides' and HCl's sticking on Si(001) and Ge(001), with zero-point terms added and the lowest of our mechanisms for each, r²SCAN+rVV10 was off by 0.33 eV on average (98% of their mean size), and too low in each. On the same structures the error was 0.26 eV (77%) in HSE06-D3(BJ), 0.21 eV (62%) in rev-vdW-DF2, 0.19 eV (57%) in RPBE. An apparent activation energy of sticking is only a rough measure of the saddle's energy from the gas.", "In 94 random steps of this kind, a second search with two to four times the tries found a path more than 0.1 eV lower, or one with no barrier, in 6, where barriers averaged 1.0 eV. Six slower ones hadn't ended, and neither search can find a mechanism that wasn't among its routes.", "On our structures, mostly of non-metals, VASP's single points repeated 133 of r²SCAN+rVV10's barriers to 0.008 eV on average (1% of their mean size), and 159 reaction energies to 0.012 eV (1%). A finer k-mesh moved such values by under 0.01 eV on average (under 1%), and by 0.17 eV at most.", "Energies are electronic ones, extrapolated to no smearing, with no zero-point, thermal or entropy terms and no spin–orbit coupling. They hold for this slab and coverage, and the slab's size wasn't varied for this case."], "reacting_bonds": {"site_and_mechanism": "OH goes to the In rest atom and H to the In adatom", "bonds_to_form": ["O121–In3", "H122–In119"], "bonds_to_break": ["O121–H122"]}, "outcome": "One saddle was found on the path.", "values": [{"quantity": "barrier", "definition": "The energy of the saddle less that of the path's start.", "eV": {"r²SCAN+rVV10": 0.94, "HSE06-D3(BJ)": 1.06, "rev-vdW-DF2": 0.86, "RPBE": 0.93}, "agreement": "The slab's 3 methods with dispersion span 0.20 eV, or 21% of r²SCAN+rVV10's value.", "zero_point_term_to_add_eV": {"r²SCAN+rVV10": -0.19}}, {"quantity": "saddle's energy from the gas", "definition": "The energy of the saddle less that of the reactants apart. It's negative where the saddle lies below the gas's level.", "eV": {"r²SCAN+rVV10": -0.12, "HSE06-D3(BJ)": 0.04, "rev-vdW-DF2": 0.03, "RPBE": 0.48}, "agreement": "The slab's 3 methods with dispersion disagree on the sign, and span 0.16 eV, or 133% of r²SCAN+rVV10's value. RPBE, without dispersion, has the opposite sign to r²SCAN+rVV10.", "zero_point_term_to_add_eV": {"r²SCAN+rVV10": -0.1}}, {"quantity": "reverse barrier", "definition": "The energy of the saddle less that of the path's end.", "eV": {"r²SCAN+rVV10": 1.6, "HSE06-D3(BJ)": 1.61, "rev-vdW-DF2": 1.55, "RPBE": 1.56}, "agreement": "The slab's 3 methods with dispersion span 0.06 eV, or 4% of r²SCAN+rVV10's value.", "zero_point_term_to_add_eV": {"r²SCAN+rVV10": -0.06}}, {"quantity": "adsorption energy", "definition": "The energy of the path's start less that of the reactants apart. It's negative where the gas binds, before it reacts. Only places near the reacting sites were searched.", "eV": {"r²SCAN+rVV10": -1.05, "HSE06-D3(BJ)": -1.02, "rev-vdW-DF2": -0.83, "RPBE": -0.45}, "agreement": "The slab's 3 methods with dispersion agree on the sign, and span 0.22 eV, or 21% of r²SCAN+rVV10's value. RPBE, without dispersion, has the same sign as r²SCAN+rVV10.", "zero_point_term_to_add_eV": {"r²SCAN+rVV10": 0.09}}, {"quantity": "reaction energy", "definition": "The energy of the path's end less that of the reactants apart. It's negative where the step releases energy. The product is the minimum in which this path ends, and may not be the lowest.", "eV": {"r²SCAN+rVV10": -1.71, "HSE06-D3(BJ)": -1.57, "rev-vdW-DF2": -1.52, "RPBE": -1.08}, "agreement": "The slab's 3 methods with dispersion agree on the sign, and span 0.19 eV, or 11% of r²SCAN+rVV10's value. RPBE, without dispersion, has the same sign as r²SCAN+rVV10.", "zero_point_term_to_add_eV": {"r²SCAN+rVV10": -0.05}}], "rate_constants": {"about": "log₁₀ of rates in s⁻¹ over one saddle at one site, by harmonic transition-state theory. Each takes its method's energies, and r²SCAN+rVV10's quantum vibrations of the atoms that the zero-point terms cover, with those under 50 cm⁻¹ raised to that. The spread is that of the methods with dispersion. It isn't the whole error, since tunnelling, other paths, anharmonic motion and the other atoms' entropy are left out. None is given where a barrier is too low for the theory, or from a molecule that the method binds by under 3kT. They haven't been checked against measurements, and aren't rates of growth or etching.", "tables": [{"of": "From the gas over the saddle. It's for a free site and an ideal gas at 1 Torr, and holds while adsorbed molecules mostly desorb again. None is given where they would mostly fill the site.", "rates": [{"celsius": 400, "log10_per_second": {"r²SCAN+rVV10": 3.7, "HSE06-D3(BJ)": 2.6, "rev-vdW-DF2": 2.6, "RPBE": -0.7}, "spread_in_decades": 1.1}, {"celsius": 550, "log10_per_second": {"r²SCAN+rVV10": 3.5, "HSE06-D3(BJ)": 2.6, "rev-vdW-DF2": 2.6, "RPBE": -0.1}, "spread_in_decades": 0.9}, {"celsius": 700, "log10_per_second": {"r²SCAN+rVV10": 3.4, "HSE06-D3(BJ)": 2.6, "rev-vdW-DF2": 2.6, "RPBE": 0.3}, "spread_in_decades": 0.8}]}, {"of": "From the path's start over the saddle. The molecule can desorb instead, so this doesn't rank gases by how readily they react.", "rates": [{"celsius": 400, "log10_per_second": {"r²SCAN+rVV10": 6.8, "HSE06-D3(BJ)": 5.8, "rev-vdW-DF2": 7.3, "RPBE": 6.8}, "spread_in_decades": 1.5}, {"celsius": 550, "log10_per_second": {"r²SCAN+rVV10": 7.8, "HSE06-D3(BJ)": 7.0, "rev-vdW-DF2": 8.3, "RPBE": 7.9}, "spread_in_decades": 1.3}, {"celsius": 700, "log10_per_second": {"r²SCAN+rVV10": 8.6, "HSE06-D3(BJ)": 7.9, "rev-vdW-DF2": 9.0, "RPBE": 8.6}, "spread_in_decades": 1.1}]}, {"of": "Backwards from the path's end over the saddle.", "rates": [{"celsius": 400, "log10_per_second": {"r²SCAN+rVV10": 1.6, "HSE06-D3(BJ)": 1.4, "rev-vdW-DF2": 1.9, "RPBE": 1.8}, "spread_in_decades": 0.5}, {"celsius": 550, "log10_per_second": {"r²SCAN+rVV10": 3.7, "HSE06-D3(BJ)": 3.6, "rev-vdW-DF2": 4.0, "RPBE": 3.9}, "spread_in_decades": 0.4}, {"celsius": 700, "log10_per_second": {"r²SCAN+rVV10": 5.2, "HSE06-D3(BJ)": 5.1, "rev-vdW-DF2": 5.4, "RPBE": 5.4}, "spread_in_decades": 0.3}]}]}, "notes": ["HSE06-D3(BJ)'s values are less sure, since the program warned of the path's end (gap may close).", "In rev-vdW-DF2 the atoms' moments differ much from r²SCAN+rVV10's in the surface before the step.", "In RPBE the atoms' moments differ much from r²SCAN+rVV10's in the surface before the step."], "states": {"about": "All of these are r²SCAN+rVV10's, unless a key names another method. An atom's number is its place in the cell, and a bonded neighbour is any atom within about 1.3 times the sum of the covalent radii, which at a saddle can be a mere contact. Energies count from the surface before the step, with any arriving gas far away. An imaginary wavenumber is from DFT's curvature along a direction that the optimiser's model gave, so its size is a lower limit. Stiff vibrations are the harmonic ones above 1300 cm⁻¹, of the atoms around the reacting bonds alone. A slab's gap and edges are those of the whole thin slab at its k-points, surface states and underside included, so they aren't the material's own. Those points omit Γ, so they can overstate even the slab's gap, and serve only to compare states. Where a molecule has no bound empty level, its LUMO is a state of its box. The dipole is the whole cell's, and is positive where its positive end is on top.", "in_order": [{"state": "the surface before the step", "is": "a minimum", "bonded_neighbours_Å": {"In3": "N17 2.11, N15 2.11, N13 2.11", "In119": "In1 2.82, In4 2.84, In6 2.84"}, "bader_charges_e": {"In3": 1.45, "In119": 0.04}, "gap_eV": {"r²SCAN+rVV10": 0.1, "HSE06-D3(BJ)": 0.28}, "band_edges_from_the_vacuum_eV": {"r²SCAN+rVV10": {"highest_filled": -4.46, "lowest_empty": -4.36}, "HSE06-D3(BJ)": {"highest_filled": -4.49, "lowest_empty": -4.21}}, "dipole_e_Å": 1.6}, {"state": "the arriving gas", "is": "a molecule of H₂O", "lengths_Å": {"O121–H122": 0.96}, "stiff_vibrations_per_cm": [1642, 3812, 3915], "bonded_neighbours_Å": {"O121": "H122 0.96, H123 0.96", "H122": "O121 0.96"}, "bader_charges_e": {"O121": -1.14, "H122": 0.57}, "homo_lumo_gap_eV": {"r²SCAN+rVV10": 7.22, "HSE06-D3(BJ)": 7.97}}, {"state": "the path's start", "is": "a minimum", "energy_eV": -1.05, "lengths_Å": {"O121–In3": 2.29, "H122–In119": 3.01, "O121–H122": 0.98}, "stiff_vibrations_per_cm": [1582, 3471, 3526], "bonded_neighbours_Å": {"In3": "N17 2.13, N15 2.13, N13 2.14, O121 2.29", "In119": "In4 2.82, In6 2.84, In1 2.84", "O121": "H122 0.98, H123 0.98, In3 2.29", "H122": "O121 0.98"}, "bader_charges_e": {"In3": 1.58, "In119": -0.03, "O121": -1.21, "H122": 0.58, "sum over the atoms from the gas": -0.05}, "gap_eV": {"r²SCAN+rVV10": 0.12, "HSE06-D3(BJ)": 0.29}, "dipole_e_Å": 1.67}, {"state": "the saddle", "is": "a saddle", "energy_eV": -0.12, "lengths_Å": {"O121–In3": 2.12, "H122–In119": 2.19, "O121–H122": 1.53}, "angles_deg": {"H122–O121–In3": 104, "O121–H122–In119": 129}, "imaginary_wavenumber_per_cm": 1117, "stiff_vibrations_per_cm": [3705], "bonded_neighbours_Å": {"In3": "O121 2.12, N17 2.16, N15 2.16, N13 2.17", "In119": "H122 2.19, In6 2.80, In4 2.85, In1 2.99", "O121": "H123 0.97, In3 2.12", "H122": "In1 2.09, In119 2.19"}, "bader_charges_e": {"In3": 1.62, "In119": 0.19, "O121": -1.17, "H122": -0.07, "sum over the atoms from the gas": -0.69}, "gap_eV": {"r²SCAN+rVV10": 0.11, "HSE06-D3(BJ)": 0.29}, "dipole_e_Å": 1.63, "other_bonds_since_the_reactants": "In1–H122 formed"}, {"state": "the path's end", "is": "a minimum", "energy_eV": -1.71, "lengths_Å": {"O121–In3": 2.15, "H122–In119": 2.07, "O121–H122": 3.88}, "stiff_vibrations_per_cm": [3698], "bonded_neighbours_Å": {"In3": "N17 2.15, N13 2.15, N15 2.15, O121 2.15, In120 3.53", "In119": "H122 2.07, In6 2.86, In4 2.86, In1 3.30", "O121": "H123 0.97, In3 2.15, In120 2.23", "H122": "In1 1.88, In119 2.07"}, "bader_charges_e": {"In3": 1.6, "In119": 0.27, "O121": -1.25, "H122": -0.44, "sum over the atoms from the gas": -1.14}, "gap_eV": {"r²SCAN+rVV10": 0.3, "HSE06-D3(BJ)": 0.37}, "dipole_e_Å": 1.83, "other_bonds_since_the_reactants": "In1–H122 and In120–O121 formed, and In9–In120 parted"}]}, "structures": {"about": "Positions in Å of the reacting groups and the atoms that hold them, with the vacuum along +z. The slab is periodic in its plane, so two bonded atoms may be printed a cell apart. The minima and saddles are r²SCAN+rVV10's.", "the path's start": "In1 4.08 0.00 17.40; In3 1.02 1.77 17.09; In4 7.14 1.77 17.42; In6 4.08 3.54 17.41; N13 2.06 -0.02 16.57; N15 -1.05 1.77 16.59; N17 2.05 3.57 16.61; In119 5.11 1.77 19.37; In120 -1.02 5.28 19.38; O121 1.18 1.49 19.35; H122 2.13 1.35 19.54; H123 0.75 0.64 19.55", "the saddle": "In1 4.05 0.05 17.33; In3 1.05 1.75 17.26; In4 7.13 1.72 17.39; In6 4.06 3.60 17.35; N13 2.05 -0.03 16.52; N15 -1.01 1.77 16.63; N17 2.03 3.55 16.60; In119 5.10 1.97 19.38; In120 -1.01 5.28 19.39; O121 1.78 1.44 19.23; H122 3.20 0.93 19.03; H123 1.32 0.68 19.63", "the path's end": "In1 4.08 0.06 17.28; In3 1.00 1.77 17.17; In4 7.16 1.73 17.43; In6 4.02 3.54 17.39; N13 2.05 -0.02 16.61; N15 -1.06 1.78 16.56; N17 2.03 3.55 16.57; In119 5.27 2.14 19.54; In120 -0.26 3.98 19.61; O121 0.82 2.05 19.29; H122 4.31 0.35 19.11; H123 0.31 1.30 19.63"}, "run_times": ["relaxations with the learned potential PET-MAD and D3(BJ) (120 atoms): 31 s on 8 vCPUs (AMD EPYC).", "search for the step's paths with the learned potential PET-MAD and D3(BJ) (123 atoms): 2,691 s on 16 vCPUs (Intel Xeon).", "r²SCAN+rVV10 relaxation in our DFT code, with the learned potential PET-MAD choosing the steps, 4 runs (120 to 123 atoms): 112 to 317 s each on 16 vCPUs (AMD EPYC).", "r²SCAN+rVV10 single point in our DFT code, with a search for lower electronic states, 7 runs (120 to 123 atoms): 402 to 1,886 s each on 16 vCPUs (AMD EPYC, Intel Xeon, Intel Xeon 6975P-C).", "r²SCAN+rVV10 relaxation of a molecule in our DFT code, with the learned potential PET-MAD choosing the steps (3 atoms): 20 s on 8 vCPUs (AMD EPYC).", "r²SCAN+rVV10 single point of a molecule in our DFT code, with a search for lower electronic states (3 atoms): 17 s on 8 vCPUs (AMD EPYC).", "r²SCAN+rVV10 search for saddles and their ends in our DFT code, with the learned potential PET-MAD choosing the steps (123 atoms): 2,852 s on 16 vCPUs (Intel Xeon).", "rev-vdW-DF2 single point of a molecule in our DFT code, with a search for lower electronic states (3 atoms): 19 s on 8 vCPUs (AMD EPYC).", "RPBE single point of a molecule in our DFT code, with a search for lower electronic states (3 atoms): 12 s on 8 vCPUs (AMD EPYC).", "HSE06-D3(BJ) single point of a molecule in our DFT code, with a search for lower electronic states (3 atoms): 17 s on 8 vCPUs (AMD EPYC).", "rev-vdW-DF2 single point in our DFT code, with a search for lower electronic states (120 atoms): 359 s on 16 vCPUs (AMD EPYC).", "RPBE single point in our DFT code, with a search for lower electronic states (120 atoms): 846 s on 16 vCPUs (Intel Xeon).", "HSE06-D3(BJ) single point in our DFT code, with a search for lower electronic states (120 atoms): 36 s on one H100.", "rev-vdW-DF2 single points on 3 structures in our DFT code, with a search for lower electronic states (123 atoms): 1,685 s on 16 vCPUs (AMD EPYC).", "RPBE single points on 3 structures in our DFT code, with a search for lower electronic states (123 atoms): 1,225 s on 16 vCPUs (AMD EPYC).", "HSE06-D3(BJ) single points on 3 structures in our DFT code, with a search for lower electronic states (123 atoms): 107 s on one H100.", "r²SCAN+rVV10 force constants by finite differences in our DFT code, 4 runs (120 to 123 atoms): 1,024 to 2,279 s each on 16 vCPUs (AMD EPYC, Intel Xeon).", "r²SCAN+rVV10 force constants by finite differences in our DFT code (3 atoms): 47 s on 8 vCPUs (AMD EPYC)."]}